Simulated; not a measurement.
{"formula": "Cs2Li2CeO4", "space_group": "C2/m", "property": "band gap", "method": {"name": "HSE06, without phonons or spin–orbit coupling, but for the values that name the coupling", "program": "dft", "known_error": "In our three tests on gaps that end in an empty f level, HSE06 without spin–orbit coupling lay 0 to 1.1 eV above the measured optical gap."}, "notes": ["Coordinates of k are in the reciprocal axes of the conventional cell."], "structure": {"cell": {"a": 12.782, "b": 3.612, "c": 6.92, "beta": 109.87}, "sites": [["Cs", "4i", 0.1454, 0, 0.5805], ["Li", "4i", 0.3188, 0, 0.0176], ["Ce", "2a", 0, 0, 0], ["O", "4i", 0.1861, 0, 0.1081], ["O", "4i", 0.4799, 0, 0.1949]], "relaxed_in": "r²SCAN", "starting_structure": "a calculated one from the Alexandria database"}, "values": {"band_gap_eV": 4.1, "gap_type": "indirect", "valence_top_at": "zone-boundary point k = (1, 0, −0.5)", "conduction_bottom_at": "Γ", "least_direct_gap_eV": 4.14, "least_direct_gap_at": "zone-boundary point k = (1, 0, −0.5)", "band_gap_with_spin_orbit_eV": 4.03}, "ground_state": {"method": "r²SCAN", "program": "dft", "energy_above_hull_meV_per_atom": 0, "band_gap_eV": 2.5, "magnetic_order": "none"}, "notes_on_the_results": {"notes": ["The gap with spin–orbit coupling is HSE06's, less the 0.07 eV that the coupling takes from the gap in r²SCAN on this structure."]}, "run_times": {"this_property": ["HSE06 single point with band energies (9 atoms, 80 k-points, bands at 4 k-points): 74 s on 16 vCPUs (AMD EPYC).", "r²SCAN+SOC single point with band energies (9 atoms, 80 k-points, with a search for the band edges over many further k-points): 10 s on 16 vCPUs (AMD EPYC).", "Together these used 22 vCPU-minutes.", "Of these, the runs added for a study of the band edges with spin–orbit coupling (methods run: r²SCAN+SOC) used 2.7 vCPU-minutes.", "A calculation may also rest on runs that weren't added for it."]}}